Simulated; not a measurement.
{"formula": "NaIrIn5", "space_group": "P4/mmm", "property": "orbital make-up of the electronic states", "method": {"name": "r²SCAN, with Löwdin's projections of the states", "program": "our DFT code", "known_error": "In our tests on 61 crystals, our DFT code and VASP agreed within 0.05 eV on a centre and 1 point on a share nine times in ten, but another choice of orbitals often changes a share by 10 to 60% of itself, and typically moves a centre by 0.1 eV, or by 0.3 for an early metal's d and 0.7 for a metal's p."}, "notes": ["Our DFT code projects the states on free atoms' orbitals, made orthogonal by Löwdin's method, and our own script averages over energy, so counts and shares are approximate.", "A shell's centre is the mean energy of the middle 80% of its filled states, over all its element's atoms, and its marks are the means around their 10% and 90% points. Its count includes its share of the bonds, so a formally empty shell has one too.", "Energies are from the Fermi level, and states are counted down to −12 eV, or −17 for In 5s and In 5p. A shell may have gaps between its marks, so its centre is a mean and needn't be a level. Weight in a distant band can pull a mark far out, and the centre too.", "Densities of states are of both spins, and are converged to about 5%, except beside narrow peaks and in dips. Those at the Fermi level are averaged over about 0.1 eV, so beside a steep edge they take in its tail.", "The rest of the states lies in shells that aren't named, such as most elements' outer s, or in no orbital, as between the atoms. Most metals' empty p shells aren't projected on, so their neighbours' counts and shares take in part of that weight.", "These states are calculated without spin–orbit coupling, which would split In 5p and Ir 5d."], "structure": {"cell": {"a": 4.65, "c": 7.445}, "sites": [["Na", "1a", 0, 0, 0], ["Ir", "1b", 0, 0, 0.5], ["In", "1c", 0.5, 0.5, 0], ["In", "4i", 0, 0.5, 0.2986]], "relaxed_in": "r²SCAN", "starting_structure": "a calculated one from the Alexandria database"}, "values": {"filled_shells": {"Ir 5d": {"electrons_per_atom": 8.2, "centre_eV": -2.55, "lower_mark_eV": -4.3, "upper_mark_eV": -1.1}, "In 5s": {"electrons_per_atom": 1.2, "centre_eV": -5.57, "lower_mark_eV": -8.5, "upper_mark_eV": -1.7}, "In 5p": {"electrons_per_atom": 2.0, "centre_eV": -3.33, "lower_mark_eV": -7.4, "upper_mark_eV": -0.7}}, "states_at_the_fermi_level_per_eV_per_atom": 0.35, "mean_states_per_eV_per_atom_in_ranges_from_the_fermi_level": {"−1.5 to 0 eV": 0.45, "−0.3 to 0 eV": 0.32, "0 to 0.3 eV": 0.36, "0 to 1.5 eV": 0.39}, "shares_at_the_fermi_level_percent": {"In 5p": 61, "In 5s": 18, "Ir 5d": 17, "the rest": 5}, "states_at_the_fermi_level_per_eV_per_atom_of_its_element": {"Ir 5d": 0.42, "In 5s": 0.086, "In 5p": 0.3}}, "ground_state": {"method": "r²SCAN", "program": "our DFT code", "energy_above_hull_meV_per_atom": 27, "magnetic_order": "none"}, "notes_on_the_results": {"notes": ["Within 1.5 eV of the Fermi level the density of states, per eV and atom and averaged over about 0.1 eV, is highest (0.64) at −1.45 eV. Within 1.5 eV of the Fermi level it is lowest (0.32) at −0.20 eV."]}, "run_times": {"this_property": ["Our DFT code, r²SCAN single point with density of states (7 atoms, 320 k-points, 1,764-point k-mesh for the density of states): 40 s on 4 vCPUs (Intel Xeon)."]}}